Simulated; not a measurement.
{"formula": "FePaOsO6", "space_group": "C2/c", "property": "Bader charges", "method": {"name": "r²SCAN+U (U = 2.5 eV on Fe), with Bader's analysis of the density", "program": "our DFT code", "known_error": "In our tests on over 100 crystals, our DFT code's and VASP's mean charges of an element differed by 0.01 e in the median, and by about 0.3 e at most, in perchlorates, where our DFT code's match a calculation with all the electrons."}, "notes": ["A Bader charge is not an oxidation state: in a salt it's usually smaller, and in an alloy it also counts how the atoms share the space.", "Our own script averages the atoms' charges, and gives any maximum of the density on a bond between two like atoms of a non-metal or metalloid to those atoms.", "The values leave out spin–orbit coupling.", "The remaining notes are on the crystal's structure and ground state.", "Few compounds of Pa have been made, so a missing competing phase is likelier than usual.", "The magnetic orders were compared without spin–orbit coupling, which is strong on Os, and can change which is lowest.", "r²SCAN+U can choose the wrong magnetic order, or give one to a crystal that really has none.", "With a U, an order of the d orbitals can distort a crystal far more than it really does."], "caution": "The crystal's structure or ground state is in some doubt; see the notes after the results.", "values": {"mean_charges_e": {"Fe": 1.55, "Pa": 2.94, "Os": 2.27, "O": -1.13}, "mean_basin_volumes_Å3": {"Fe": 10.3, "Pa": 15.8, "Os": 10.9, "O": 12.5}}, "structure": {"cell": {"a": 5.489, "b": 9.252, "c": 8.826, "beta": 90.64}, "sites": [["Fe", "4a", 0, 0, 0], ["Pa", "4e", 0, 0.3375, 0.25], ["Os", "4e", 0, 0.6739, 0.25], ["O", "8f", 0.1441, 0.1696, 0.6282], ["O", "8f", 0.1505, 0.4803, 0.6296], ["O", "8f", 0.1952, 0.1699, 0.1313]], "relaxed_in": "r²SCAN+U (U = 2.5 eV on Fe)", "starting_structure": "a calculated one from the Alexandria database"}, "ground_state": {"method": "r²SCAN+U", "program": "our DFT code", "energy_above_hull_meV_per_atom": 156, "magnetic_order": "ferrimagnetic"}, "notes_on_the_results": {"notes": ["The remaining notes are on the crystal's structure and ground state.", "The crystal's relaxation began in space group P-31c with 18 atoms in the primitive cell, and didn't keep that symmetry.", "The crystal has moments on Os, which has no U, and in our tests on such compounds the gap in r²SCAN+U was typically a third of HSE06's."]}, "run_times": {"this_property": ["Our DFT code, r²SCAN+U single point with Bader charges (18 atoms, 180 k-points, spin-polarised): 22 s on 16 vCPUs (AMD EPYC)."]}}